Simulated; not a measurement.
{"material": "amorphous SiO₂/largely crystalline HfO₂ with an oxide layer of Lu, at 3.6×10¹⁴ cations/cm²", "family": "thinner and thicker dipole layers between amorphous silica and largely crystalline hafnia", "design": {"dopant": "Lu", "codopant": null, "share": 50, "cations": 4}, "added_cations_1e14_per_cm2": {"Lu": 3.63}, "method": "Learned potentials made this structure. NEP89 quenched the two films, and PET-MAD relaxed them, and then, with every mass set to 25 u, melted the middle of the stack at 5000 K, held it at 3200 K for 4.5 ps, cooled it to 1400 K in 9 ps and then to 100 K, and relaxed it. r²SCAN at 500 eV (PAW, Γ point, dipole correction) then relaxed it for up to 12 steps, towards 0.12 eV/Å. Atoms tagged 0 stayed where the potentials put them, and those tagged 2 moved as one body. The undoped stacks' and crystalline oxides' values were calculated beforehand in the DFT code, with the same PAW files. A threshold shift is the vacuum step of a blank, which is the same stack with a layer of HfO₂, less this stack's. The blank's layer has as many cations as this one. What HSE06 adds to the blank is taken from a blank with eight. No cell was tested for whether bonds still join the silica to the hafnia.", "check_against_measurements": "At this dose the method failed its check. With La, Al and Y, mean shifts from the blank were 0.165 V off, where predicting no shift gives 0.166, though the three came out in the measured order. From the stack with no layer, which wasn't the check's zero, they were 0.05 V off. The measured values were interpolated or scaled from other doses, and the other elements and quantities are unchecked at this one. No measured shift was compared for Lu.", "limits": "There is no silicon channel, gate metal or fixed charge, and the layer was put at the interface by hand. The potentials have no explicit long-range electrostatics. PET-MAD's energies favour large dipoles more than r²SCAN's do, so it probably exaggerates differences between layers. The slab's free faces can set its gap. The melt's height is fixed by an assumed volume for each oxide, which the added thickness mostly repeats.", "note": "This is one small glass. Its step scatters from glass to glass by 0.6 to 1.2 V, depending on the layer, so only the mean of many is a prediction. A state's shares are as the DFT code divides it among the atoms, and another division would give other shares.", "zero_of_the_shifts": "The blank only adds HfO₂ to HfO₂, which should shift nothing, yet its vacuum step lies 0.21 ± 0.05 V from that of the stack with no layer, for an unknown cause. So the zero of these shifts is unsure by about that much, and those from the blank were mostly more negative than the measured ones. This layer's mean shift is negative from the blank and positive from the stack with no layer, so the calculation doesn't show which way it moves a threshold.", "threshold_shift_of_all_cells_V": {"mean": -0.047, "standard_error": 0.087, "cells": 128, "mean_from_the_stack_with_no_layer": 0.166}, "r2SCAN": {"vacuum_step_hafnia_less_silica_eV": -1.793, "slab_gap_eV": 3.781, "highest_filled_state_shares": {"O": 0.81, "Si": 0.03, "Hf": 0.01, "Lu": 0.14}, "lowest_empty_state_shares": {"O": 0.43, "Si": 0.01, "Hf": 0.5, "Lu": 0.06}, "threshold_shift_V": 0.419, "largest_force_left_eV_per_angstrom": 0.117, "dopants": {"Lu": {"effective_coordination_number": 4.58, "oxygen_bond_angstrom": 2.159, "share_of_its_oxygens_on_Si": 0.65, "share_of_its_oxygens_on_Hf": 0.7}}, "Si_O_Si_bridges": 39, "oxygens_on_one_Si": 18, "O_O_bonds": 0}, "structure_from_the_learned_potentials": {"cell_angstrom": [10.5, 10.5, 28.0], "elements": "O O O O Si O Si O O O O O Si O O Si Si Si O Si Si O O O Si O Si O O Si O O O Si O O O O O Si Si O O Si O O O O O Si Si O O O O O O Si Si O Si O O O Si Si O O Si O O Si O Hf Hf O O O O O O O O O O O O Hf O O Hf Hf O O O Hf Hf O O Hf O Hf Hf O Hf Hf Hf Hf O O Hf O Hf O O O O O O O O O O Hf O O O O Hf Hf Hf Hf O O O O Hf O Hf O O Hf O O O Lu O Lu O O Lu O O Lu", "tags": "0100111100100001010001101111000100100000111011001000101111110001101011012121122222111221122212221112111211211122221211112111212221121222222121111111111111", "positions_angstrom": [[7.958, 3.794, 7.664], [5.282, 10.427, 11.63], [5.118, 6.359, 5.364], [9.864, 5.05, 6.113], [2.893, 9.694, 9.593], [0.768, 2.87, 9.767], [3.386, 4.638, 10.798], [7.782, 9.682, 12.126], [9.252, 0.925, 7.815], [0.346, 1.408, 5.682], [3.076, 3.674, 12.107], [6.62, 9.999, 7.678], [1.799, 3.466, 8.626], [5.679, 4.941, 7.453], [5.818, 0.955, 5.505], [0.448, 9.784, 15.378], [1.825, 1.175, 6.36], [0.469, 2.358, 15.083], [1.164, 7.209, 6.571], [4.845, 2.131, 6.056], [5.746, 4.946, 5.82], [7.407, 4.95, 11.886], [6.066, 2.834, 12.302], [1.703, 10.051, 6.366], [0.773, 1.389, 10.461], [9.824, 3.386, 14.615], [8.668, 6.047, 11.684], [6.522, 3.465, 9.731], [5.318, 7.782, 7.694], [0.31, 5.913, 7.145], [3.46, 8.271, 6.019], [0.896, 1.514, 12.04], [8.858, 8.914, 8.844], [5.643, 9.071, 8.627], [3.11, 8.927, 11.038], [2.117, 8.838, 8.444], [7.311, 4.863, 5.355], [4.976, 3.59, 5.304], [1.847, 2.175, 7.648], [2.095, 8.552, 6.846], [9.511, 7.544, 9.442], [2.22, 6.304, 18.189], [7.515, 0.492, 9.932], [9.296, 1.217, 6.186], [4.98, 5.01, 11.088], [3.21, 3.756, 9.41], [4.357, 10.012, 8.945], [9.771, 6.56, 8.17], [8.373, 6.657, 10.222], [6.4, 3.652, 8.137], [5.002, 7.804, 6.094], [8.697, 2.614, 5.61], [0.192, 7.9, 10.438], [8.28, 0.032, 5.636], [10.104, 0.382, 10.089], [6.304, 8.705, 10.046], [4.884, 7.955, 12.761], [8.874, 0.023, 9.113], [6.747, 9.999, 10.975], [7.512, 5.12, 17.539], [6.719, 10.214, 6.041], [3.318, 1.574, 5.782], [5.481, 2.404, 7.566], [7.944, 0.021, 14.851], [5.681, 3.014, 13.892], [8.514, 4.124, 6.168], [2.249, 0.64, 10.055], [6.064, 8.851, 5.416], [6.265, 4.019, 11.197], [2.51, 5.927, 10.702], [1.253, 4.799, 7.877], [4.223, 9.28, 12.231], [6.294, 2.415, 20.873], [6.783, 6.758, 16.434], [7.759, 2.413, 22.265], [10.091, 9.413, 16.708], [5.217, 10.018, 16.481], [1.041, 5.916, 20.876], [1.042, 9.42, 20.872], [1.044, 2.418, 20.882], [9.017, 9.428, 20.675], [3.805, 7.669, 22.631], [1.924, 2.563, 14.355], [10.259, 0.552, 19.006], [10.384, 8.835, 14.181], [6.611, 4.161, 22.695], [3.768, 9.43, 20.676], [9.904, 2.372, 18.384], [2.212, 6.073, 13.687], [3.804, 4.167, 22.642], [5.181, 7.664, 21.166], [7.764, 5.912, 22.264], [2.036, 9.811, 15.737], [1.366, 7.668, 22.684], [9.02, 2.416, 20.683], [5.175, 0.666, 21.165], [2.961, 4.454, 14.181], [2.066, 3.406, 18.687], [6.871, 7.985, 14.873], [10.425, 0.668, 21.167], [4.935, 0.771, 19.04], [5.653, 9.58, 18.393], [9.238, 9.295, 18.434], [6.617, 7.663, 22.691], [9.021, 6.006, 18.531], [1.333, 4.749, 17.39], [7.764, 9.417, 22.261], [3.773, 2.536, 18.57], [5.101, 7.731, 19.035], [8.356, 2.46, 17.209], [2.514, 5.916, 22.261], [6.291, 9.415, 20.876], [2.512, 2.417, 22.27], [9.051, 4.167, 22.638], [10.143, 4.273, 19.032], [1.36, 0.665, 22.694], [0.543, 2.704, 16.73], [5.02, 4.529, 13.991], [7.456, 10.318, 18.095], [4.854, 4.183, 18.902], [9.051, 0.665, 22.64], [6.855, 2.841, 15.005], [7.372, 5.492, 14.958], [4.098, 6.049, 18.45], [6.608, 0.666, 22.69], [4.546, 1.88, 14.19], [3.802, 0.668, 22.638], [1.363, 4.169, 22.696], [10.429, 7.668, 21.163], [8.43, 4.112, 15.829], [3.679, 0.336, 15.432], [10.428, 4.165, 21.17], [10.123, 5.557, 12.013], [9.018, 5.918, 20.679], [9.056, 7.669, 22.632], [3.771, 5.913, 20.679], [2.513, 9.42, 22.26], [3.769, 2.42, 20.684], [5.176, 4.162, 21.17], [7.853, 7.706, 17.922], [6.292, 5.911, 20.879], [8.374, 8.941, 13.823], [10.186, 7.618, 19.042], [3.62, 1.728, 16.784], [3.421, 10.157, 13.372], [7.033, 1.008, 16.231], [8.13, 7.113, 12.791], [2.863, 1.602, 12.472], [9.95, 5.418, 16.763], [2.778, 4.54, 16.144], [6.165, 6.444, 13.324], [0.086, 0.817, 14.965], [4.911, 6.465, 16.694], [1.233, 6.89, 11.949]]}, "structure_after_r2SCAN": {"cell_angstrom": [10.5, 10.5, 28.0], "elements": "O O O O Si O Si O O O O O Si O O Si Si Si O Si Si O O O Si O Si O O Si O O O Si O O O O O Si Si O O Si O O O O O Si Si O O O O O O Si Si O Si O O O Si Si O O Si O O Si O Hf Hf O O O O O O O O O O O O Hf O O Hf Hf O O O Hf Hf O O Hf O Hf Hf O Hf Hf Hf Hf O O Hf O Hf O O O O O O O O O O Hf O O O O Hf Hf Hf Hf O O O O Hf O Hf O O Hf O O O Lu O Lu O O Lu O O Lu", "tags": "0100111100100001010001101111000100100000111011001000101111110001101011012121122222111221122212221112111211211122221211112111212221121222222121111111111111", "positions_angstrom": [[7.958, 3.794, 7.664], [5.25, 10.423, 11.627], [5.118, 6.359, 5.364], [9.864, 5.05, 6.113], [2.892, 9.693, 9.587], [0.767, 2.865, 9.76], [3.401, 4.618, 10.806], [7.711, 9.716, 12.203], [9.252, 0.925, 7.815], [0.346, 1.408, 5.682], [3.078, 3.634, 12.093], [6.62, 9.999, 7.678], [1.799, 3.466, 8.626], [5.679, 4.941, 7.453], [5.818, 0.955, 5.505], [0.338, 9.797, 15.405], [1.825, 1.175, 6.36], [0.333, 2.33, 14.916], [1.164, 7.209, 6.571], [4.845, 2.131, 6.056], [5.746, 4.946, 5.82], [7.428, 4.925, 11.879], [6.091, 2.818, 12.345], [1.703, 10.051, 6.366], [0.761, 1.382, 10.446], [9.656, 3.338, 14.481], [8.66, 6.055, 11.7], [6.514, 3.445, 9.735], [5.318, 7.782, 7.694], [0.31, 5.913, 7.145], [3.46, 8.271, 6.019], [0.874, 1.491, 12.024], [8.858, 8.914, 8.844], [5.643, 9.071, 8.627], [3.101, 8.92, 11.032], [2.117, 8.838, 8.444], [7.311, 4.863, 5.355], [4.976, 3.59, 5.304], [1.847, 2.175, 7.648], [2.095, 8.552, 6.846], [9.513, 7.544, 9.44], [2.083, 6.105, 18.29], [7.524, 0.492, 9.956], [9.296, 1.217, 6.186], [4.995, 4.978, 11.121], [3.211, 3.757, 9.411], [4.357, 10.012, 8.945], [9.771, 6.56, 8.17], [8.379, 6.676, 10.24], [6.4, 3.652, 8.137], [5.002, 7.804, 6.094], [8.697, 2.614, 5.61], [0.208, 7.903, 10.42], [8.28, 0.032, 5.636], [10.107, 0.366, 10.071], [6.31, 8.716, 10.049], [4.89, 7.92, 12.719], [8.865, 0.02, 9.109], [6.733, 10.006, 10.99], [7.425, 5.051, 17.569], [6.719, 10.214, 6.041], [3.318, 1.574, 5.782], [5.481, 2.404, 7.566], [7.822, -0.088, 15.037], [5.633, 2.958, 13.921], [8.514, 4.124, 6.168], [2.244, 0.635, 10.052], [6.064, 8.851, 5.416], [6.286, 3.983, 11.212], [2.544, 5.924, 10.737], [1.253, 4.799, 7.877], [4.22, 9.252, 12.222], [6.082, 2.35, 20.94], [6.683, 6.674, 16.45], [7.547, 2.348, 22.333], [10.036, 9.511, 16.794], [5.108, 9.917, 16.56], [0.829, 5.851, 20.944], [0.829, 9.355, 20.94], [0.832, 2.354, 20.95], [8.805, 9.364, 20.743], [3.593, 7.604, 22.699], [1.814, 2.58, 14.265], [10.113, 0.49, 19.098], [10.255, 8.759, 14.295], [6.399, 4.096, 22.762], [3.556, 9.365, 20.744], [10.04, 2.299, 18.36], [2.203, 6.048, 13.711], [3.591, 4.102, 22.71], [4.969, 7.599, 21.234], [7.552, 5.848, 22.332], [1.94, 9.856, 15.743], [1.154, 7.603, 22.752], [8.807, 2.352, 20.751], [4.963, 0.601, 21.232], [2.907, 4.404, 14.166], [1.735, 3.003, 18.56], [6.758, 7.894, 14.885], [10.213, 0.604, 21.235], [4.739, 0.686, 19.097], [5.516, 9.503, 18.473], [9.112, 9.252, 18.477], [6.404, 7.599, 22.758], [8.922, 5.92, 18.569], [1.231, 4.628, 17.345], [7.552, 9.352, 22.329], [3.596, 2.4, 18.602], [4.932, 7.671, 19.112], [8.395, 2.388, 17.25], [2.301, 5.851, 22.329], [6.079, 9.35, 20.944], [2.3, 2.352, 22.338], [8.839, 4.103, 22.706], [10.015, 4.203, 19.083], [1.148, 0.601, 22.762], [0.42, 2.675, 16.549], [4.966, 4.468, 14.03], [7.312, 10.248, 18.223], [4.597, 4.087, 18.949], [8.838, 0.6, 22.708], [6.769, 2.772, 15.073], [7.319, 5.417, 14.985], [3.976, 5.98, 18.5], [6.396, 0.601, 22.758], [4.482, 1.83, 14.174], [3.59, 0.604, 22.706], [1.151, 4.105, 22.764], [10.216, 7.604, 21.231], [8.377, 4.025, 15.845], [3.649, 0.26, 15.439], [10.215, 4.1, 21.238], [10.121, 5.58, 12.032], [8.806, 5.854, 20.747], [8.844, 7.605, 22.7], [3.559, 5.849, 20.746], [2.3, 9.356, 22.328], [3.556, 2.356, 20.752], [4.964, 4.097, 21.238], [7.758, 7.649, 17.898], [6.08, 5.847, 20.947], [8.255, 8.909, 13.891], [10.025, 7.565, 19.108], [3.703, 1.692, 16.773], [3.413, 10.085, 13.39], [6.943, 0.997, 16.39], [8.087, 7.1, 12.811], [2.848, 1.547, 12.439], [9.879, 5.352, 16.785], [2.706, 4.473, 16.147], [6.126, 6.366, 13.31], [-0.015, 0.776, 14.822], [4.81, 6.392, 16.762], [1.239, 6.908, 11.959]]}, "run_times": ["melt and quench of 2 cells with the learned potential PET-MAD, 64 runs (154 atoms): 1,735 to 4,875 s each on 4 vCPUs (AMD EPYC, Intel Xeon).", "r²SCAN relaxation, 128 runs (154 atoms): 93 to 988 s each on 16 vCPUs (AMD EPYC, Intel Xeon).", "HSE06 single point, 4 runs (154 atoms): 385 to 633 s each on 16 vCPUs (AMD EPYC, Intel Xeon)."]}